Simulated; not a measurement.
{"formula": "AgBiSCl2", "space_group": "Cmcm", "property": "electric field gradients and quadrupole couplings", "method": {"name": "r²SCAN", "program": "dft", "known_error": "In our tests on 74 crystals, 83 quadrupole couplings of various elements lay typically 10% from the measured ones, and within 25% four times in five, though small ones can be far off."}, "notes": ["The gradients are for atoms at rest. Vzz is the tensor's principal value of largest size. A coupling is the size of eQVzz/h, for the isotope's tabulated quadrupole moment Q (Stone, IAEA, INDC(NDS)-0833, 2021, and for Bi arXiv:2503.19488). The gradients are calculated with harder PAW data than usual, which can change the gradients at elements other than Bi by about a tenth.", "Spin–orbit coupling is left out, which can move the gradients at and beside Bi. In our tests it moved some heavy elements' by next to nothing, and Bi's in Bi₂Se₃ by over half.", "The remaining notes are on the crystal's structure and ground state.", "r²SCAN puts Cu's and Ag's filled d levels too high, so such a compound's gap is typically 1 to 2 eV too narrow, and can close.", "With spin–orbit coupling a gap in r²SCAN is usually too narrow, so it needn't be nearer the real one than the gap without."], "values": {"sites": {"Ag": {"Vzz_1e21_V_per_m2": -16.3, "asymmetry": 0.14}, "Bi": {"Vzz_1e21_V_per_m2": 42.6, "asymmetry": 0.24, "Vzz_axis": "along c", "isotope": "209Bi", "quadrupole_coupling_size_MHz": 435, "highest_NQR_line_MHz": 72.2}, "S": {"Vzz_1e21_V_per_m2": -7.2, "asymmetry": 0.33, "isotope": "33S", "quadrupole_coupling_size_MHz": 12.1, "highest_NQR_line_MHz": 6.15}, "Cl": {"Vzz_1e21_V_per_m2": 5.75, "asymmetry": 0.32, "isotope": "35Cl", "quadrupole_coupling_size_MHz": 11.4, "highest_NQR_line_MHz": 5.78}}}, "structure": {"cell": {"a": 4.022, "b": 13.846, "c": 8.741}, "sites": [["Ag", "4a", 0, 0, 0], ["Bi", "4c", 0, 0.2911, 0.25], ["S", "4c", 0, 0.9186, 0.25], ["Cl", "8f", 0, 0.3427, 0.5614]], "relaxed_in": "r²SCAN", "starting_structure": "a measured one from the Crystallography Open Database"}, "ground_state": {"method": "r²SCAN", "program": "dft", "energy_above_hull_meV_per_atom": 0, "magnetic_order": "none"}, "notes_on_the_results": {"notes": ["By Löwdin's projections, Bi's p orbital along the axis of Vzz holds 0.60 electrons, and the two across it 0.70 each on average. These counts move charge from anions to cations, so they compare only between sites with like neighbours, and to about 0.03 electron. In our tests an imbalance of under 0.2 electron followed the gradient poorly."]}, "run_times": {"this_property": ["r²SCAN single point with electric field gradients (10 atoms, 162 k-points, 800 eV cutoff): 40 s on 4 vCPUs (AMD EPYC).", "r²SCAN single point (10 atoms, 162 k-points): 20 s on 4 vCPUs (AMD EPYC).", "Together these used 4.0 vCPU-minutes."]}}